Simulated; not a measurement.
{"material": "Ni(001) on ZnO(10−10) (wurtzite structure)", "family": "metal films on oxides and halides", "design": {"metal": "Ni(001)", "substrate": "ZnO(10-10)"}, "interface": "Ni(001) on ZnO(10−10) (wurtzite structure)", "metal_structure": "fcc", "model": "A clean film on a clean face, at 0 K. It is strained to a common cell with at least six of its atoms to a layer, and never to a smaller one or a multiple of that, even where the two lattices match, so it usually meets the face at many different sites. The work of adhesion is the work to part them, or twice the metal's surface energy if that is less. The contact angle follows from it by the Young–Dupré equation.", "method": "r²SCAN+rVV10 with PAW at 450 eV, in the DFT code. The learned potential PET-MAD searched for the face's reconstruction and the film's placing, and DFT relaxed the lowest that it found, with the ceramic's lower half held and the film's outer layers rigid. There is no dipole correction. Each material's crystal and surface energy, and an insulator's band edges, were calculated once beforehand, and aren't among this design's timed runs.", "check_against_measurements": {"summary": "The work of adhesion was compared with published wetting, mostly read at second hand (Harding 1970, Ogino 1973, Li 1992, Gladkikh 2015, and others). Nearly all is of liquid drops, whose works were divided by 0.78, the median ratio of the liquids' measured tensions to the calculated surface energies. On 46 pairs, changes were 0.73 J/m² off, against 0.84 for predicting none, but changes of substrate alone were no better than predicting none, and Fe, Co and Ni on silica came out about 1 J/m² too low. So the least change is supported only for a change of metal. A single contact angle, fitted to all pairs, does better, at 0.60. Pairs that reacted in the laboratory were left out, though some are allowed here, such as Ti on MgO. The angle was not scored, and the height and the barrier are unchecked. Three pairs that were found later, on Y₂O₃ and BaTiO₃, were missed by 0.4 to 0.6 J/m², and leave those figures nearly as they are. Only 16 of the listed crystals were compared, so the rest are unchecked, as are films of Sb, Bi and compounds.", "properties": {"work of adhesion": {"bar": "missed, with an error in a change of 0.73 J/m² where at most 0.45 was allowed, and 73% of signs right where 80% were needed", "least_change_taken_as_resolved": "0.8 J/m²"}}, "failed": {"a work of adhesion's change between two substrates": "an error in a change of 0.68 J/m², against a bar of 0.45 and 0.60 for predicting no change"}}, "warnings": ["A barrier below about 1 eV may be no barrier at all, since r²SCAN's Fermi level stops near its own conduction edge, which lies up to 0.8 eV below HSE06's.", "The pair was screened for reactions by a potential with no spin, which can miss this metal's."], "work_of_adhesion_J_per_m2": 2.19, "work_to_part_J_per_m2": 2.19, "work_to_part_before_sides_relax_J_per_m2": 2.8, "work_to_part_by_PET_MAD_J_per_m2": 1.72, "given_back_as_sides_relax_J_per_m2": {"film": 0.14, "ceramic": 0.47}, "contact_angle_degrees": 104, "metal_surface_energy_J_per_m2": 2.91, "ceramic_surface_energy_mean_of_both_faces_J_per_m2": 1.3, "first_layer_above_highest_ceramic_atom_angstrom": 1.85, "first_layer_to_nearest_ceramic_atom": {"Ni–Zn": {"least_angstrom": 2.38, "mean_angstrom": 2.61, "film_atoms": 8, "film_atoms_near_the_least": 6, "near_means_within_angstrom": 0.35}, "Ni–O": {"least_angstrom": 1.95, "mean_angstrom": 2.63, "film_atoms": 8, "film_atoms_near_the_least": 4, "near_means_within_angstrom": 0.35}}, "in_the_top_angstrom_of_a_cell_of_the_bare_face": "2 O and 2 Zn", "area_angstrom2": 50.3, "film_principal_strains": [0.0598, -0.0131], "angle_as_laid_between_film_shortest_in_plane_bond_and_face_shortest_repeat_degrees": 0.0, "k_mesh": [5, 3, 1], "electron_barrier_with_HSE06_edges_eV": 0.24, "ceramic_HSE06_gap_on_its_mesh_eV": 2.56, "barrier_range_over_the_middle_atoms_eV": 0.45, "barrier_definition": "The bulk's HSE06 conduction edge, lined up on the electrostatic potential at the slab's middle atoms, less the slab's r²SCAN+rVV10 Fermi level. The range is the span of those atoms' line-ups. That span is between single sites of a thin, relaxed slab, and isn't the mean's error. In 173 test designs the innermost atoms alone moved the mean by at most about 0.25 eV.", "bulk_HSE06_and_r2SCAN_edges_seconds_on_16_CPUs": 14, "structure_relaxed_by_PET_MAD": {"cell_angstrom": [[0.0, 5.195, 0.0], [-9.676, 0.0, 0.0], [0.0, 0.0, 24.533]], "elements": ["Zn", "Zn", "Zn", "O", "O", "O", "Zn", "Zn", "Zn", "O", "O", "O", "Zn", "Zn", "Zn", "O", "O", "O", "Zn", "Zn", "Zn", "O", "O", "O", "Zn", "Zn", "Zn", "O", "O", "O", "Zn", "Zn", "Zn", "O", "O", "O", "Ni", "Ni", "Ni", "Ni", "Ni", "Ni", "Ni", "Ni", "Ni", "Ni", "Ni", "Ni", "Ni", "Ni", "Ni", "Ni", "Ni", "Ni", "Ni", "Ni", "Ni", "Ni", "Ni", "Ni", "Ni", "Ni", "Ni", "Ni", "Ni", "Ni", "Ni", "Ni"], "positions_angstrom": [[-3.228, 0.166, 5.77], [-0.003, 0.166, 5.77], [-6.453, 0.166, 5.77], [-3.225, 1.986, 5.5], [-9.675, 1.986, 5.5], [-6.45, 1.986, 5.5], [-4.837, 2.583, 6.318], [-1.612, 2.583, 6.318], [-8.062, 2.583, 6.318], [-4.84, 4.55, 6.381], [-1.615, 4.55, 6.381], [-8.066, 4.55, 6.381], [-4.838, 0.002, 8.28], [-1.613, 0.002, 8.28], [-8.063, 0.002, 8.28], [-4.838, 1.973, 8.28], [-1.613, 1.973, 8.28], [-8.063, 1.973, 8.28], [-3.223, 2.603, 9.158], [-0.003, 2.603, 9.161], [-6.45, 2.599, 9.17], [-3.218, 4.582, 9.244], [-0.009, 4.583, 9.245], [-6.451, 4.575, 9.191], [-3.214, 5.19, 11.124], [-0.026, 5.194, 11.125], [-6.455, 5.218, 11.055], [-3.191, 1.954, 11.026], [-0.034, 1.958, 11.034], [-6.443, 1.978, 11.048], [-4.789, 2.54, 11.989], [-1.618, 2.506, 12.072], [-8.094, 2.545, 11.972], [-4.864, 4.532, 11.96], [-1.622, 4.527, 12.206], [-8.051, 4.535, 11.956], [-10.092, 1.789, 14.072], [-7.688, 1.771, 14.17], [-5.306, 1.774, 14.162], [-12.57, 1.796, 14.056], [-10.142, 4.398, 13.888], [-7.725, 4.433, 13.83], [-5.243, 4.442, 13.829], [-12.504, 4.394, 13.892], [-11.332, 3.102, 15.634], [-8.92, 3.151, 15.621], [-6.494, 3.17, 15.617], [-4.068, 3.149, 15.618], [-11.332, 0.478, 15.634], [-8.923, 0.436, 15.643], [-6.492, 0.405, 15.643], [-4.062, 0.444, 15.638], [-10.122, 1.787, 17.3], [-7.704, 1.787, 17.3], [-5.285, 1.787, 17.3], [-12.541, 1.787, 17.3], [-10.122, 4.384, 17.3], [-7.704, 4.384, 17.3], [-5.285, 4.384, 17.3], [-12.541, 4.384, 17.3], [-11.332, 3.086, 19.034], [-8.913, 3.086, 19.034], [-6.494, 3.086, 19.034], [-4.075, 3.086, 19.034], [-11.332, 0.488, 19.034], [-8.913, 0.488, 19.034], [-6.494, 0.488, 19.034], [-4.075, 0.488, 19.034]]}, "structure_relaxed_by_DFT": {"cell_angstrom": [[0.0, 5.195, 0.0], [-9.676, 0.0, 0.0], [0.0, 0.0, 24.533]], "elements": ["Zn", "Zn", "Zn", "O", "O", "O", "Zn", "Zn", "Zn", "O", "O", "O", "Zn", "Zn", "Zn", "O", "O", "O", "Zn", "Zn", "Zn", "O", "O", "O", "Zn", "Zn", "Zn", "O", "O", "O", "Zn", "Zn", "Zn", "O", "O", "O", "Ni", "Ni", "Ni", "Ni", "Ni", "Ni", "Ni", "Ni", "Ni", "Ni", "Ni", "Ni", "Ni", "Ni", "Ni", "Ni", "Ni", "Ni", "Ni", "Ni", "Ni", "Ni", "Ni", "Ni", "Ni", "Ni", "Ni", "Ni", "Ni", "Ni", "Ni", "Ni"], "positions_angstrom": [[-3.228, 0.166, 5.77], [-0.003, 0.166, 5.77], [-6.453, 0.166, 5.77], [-3.225, 1.986, 5.5], [-9.675, 1.986, 5.5], [-6.45, 1.986, 5.5], [-4.837, 2.583, 6.318], [-1.612, 2.583, 6.318], [-8.062, 2.583, 6.318], [-4.84, 4.55, 6.381], [-1.615, 4.55, 6.381], [-8.066, 4.55, 6.381], [-4.838, 0.002, 8.28], [-1.613, 0.002, 8.28], [-8.063, 0.002, 8.28], [-4.838, 1.973, 8.28], [-1.613, 1.973, 8.28], [-8.063, 1.973, 8.28], [-3.223, 2.595, 9.165], [-0.002, 2.594, 9.168], [-6.45, 2.592, 9.184], [-3.218, 4.571, 9.212], [-0.01, 4.571, 9.213], [-6.451, 4.567, 9.182], [-3.213, 5.176, 11.098], [-0.038, 5.175, 11.102], [-6.458, 5.18, 11.079], [-3.197, 1.935, 11.012], [-0.047, 1.935, 11.016], [-6.454, 1.943, 11.037], [-4.804, 2.506, 11.981], [-1.625, 2.48, 12.072], [-8.107, 2.508, 11.97], [-4.84, 4.488, 11.936], [-1.628, 4.499, 12.148], [-8.08, 4.489, 11.925], [-10.077, 1.807, 14.085], [-7.676, 1.783, 14.192], [-5.299, 1.78, 14.188], [-12.568, 1.811, 14.076], [-10.126, 4.407, 13.877], [-7.713, 4.408, 13.837], [-5.262, 4.404, 13.84], [-12.514, 4.41, 13.867], [-11.325, 3.116, 15.636], [-8.915, 3.153, 15.645], [-6.486, 3.173, 15.648], [-4.056, 3.152, 15.641], [-11.325, 0.484, 15.634], [-8.918, 0.434, 15.651], [-6.487, 0.403, 15.659], [-4.054, 0.436, 15.646], [-10.116, 1.791, 17.35], [-7.697, 1.791, 17.35], [-5.278, 1.791, 17.35], [-12.535, 1.791, 17.35], [-10.116, 4.388, 17.35], [-7.697, 4.388, 17.35], [-5.278, 4.388, 17.35], [-12.535, 4.388, 17.35], [-11.325, 3.09, 19.083], [-8.906, 3.09, 19.083], [-6.488, 3.09, 19.083], [-4.069, 3.09, 19.083], [-11.325, 0.492, 19.083], [-8.906, 0.492, 19.083], [-6.488, 0.492, 19.083], [-4.069, 0.492, 19.083]]}, "run_times": ["search of a film's placings with PET-MAD (68 atoms): 36 s on 16 vCPUs (Intel Xeon).", "r²SCAN+rVV10 relaxation of a slab, 5 runs (32 to 68 atoms): 40 to 763 s each on 16 vCPUs (AMD EPYC, Intel Xeon).", "r²SCAN+rVV10 levels of a slab (68 atoms): 155 s on 16 vCPUs (AMD EPYC)."]}